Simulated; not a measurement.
{"formula": "Ca10(O2)(PO4)6", "space_group": "P-3", "property": "relaxed structure and formation energy", "method": {"name": "r²SCAN", "program": "dft", "known_error": "On oxides and halides in our tests, it missed measured formation enthalpies by 0.07 eV per atom and volumes by 1% on average. Its competing phases and elements may have used any of our builds. Put on one zero, their energies agreed within 0.13 meV per atom in nine of ten, but about one magnetic run in fifty ended in another state."}, "notes": ["The hull is built from a list of measured and predicted phases of these elements, in the same method. Most of those were relaxed by a learned potential and then loosely by DFT, which in a few left the potential's cell as it was.", "A label such as Ca1 counts that element's sites, in the structure's order.", "The formation energy is relative to fcc Ca, black P (measured enthalpies usually start from red P or else from white P, which lies higher) and O₂ molecules.", "The gap in r²SCAN is typically 20 to 30% too narrow, by our tests."], "caution": "Some of these results are doubtful; see the notes after them.", "structure": {"cell": {"a": 9.35, "c": 6.839}, "sites": [["Ca", "2d", "1/3", "2/3", 0.0133], ["Ca", "2d", "1/3", "2/3", 0.5172], ["Ca", "6g", -0.0078, 0.2396, 0.2414], ["P", "6g", 0.0283, 0.6316, 0.2538], ["O", "2c", 0, 0, 0.1105], ["O", "6g", 0.0704, 0.7596, 0.4173], ["O", "6g", 0.0982, 0.7286, 0.0622], ["O", "6g", 0.1177, 0.5323, 0.287], ["O", "6g", 0.1596, 0.4832, 0.7569]], "relaxed_in": "r²SCAN", "before_relaxation": {"source": "a guess, made by putting other elements into another crystal's structure, and relaxing or resizing it with learned potentials", "space_group": "P-3", "cell": {"a": 9.563, "c": 6.643}, "sites": [["Ca", "2d", "1/3", "2/3", 0.0095], ["Ca", "2d", "1/3", "2/3", 0.518], ["Ca", "6g", 0.0072, 0.2501, 0.2392], ["P", "6g", 0.0328, 0.6259, 0.2536], ["O", "2c", 0, 0, 0.1153], ["O", "6g", 0.0755, 0.7457, 0.429], ["O", "6g", 0.0974, 0.7304, 0.0615], ["O", "6g", 0.1279, 0.5347, 0.2737], ["O", "6g", 0.1482, 0.4931, 0.7575]]}}, "values": {"formation_energy_eV_per_atom": -3.092, "energy_above_hull_meV_per_atom": 0, "cohesive_energy_eV_per_atom": 5.83, "band_gap_eV": 3.62, "gap_is_direct": false, "least_direct_gap_eV": 3.63, "density_g_per_cm3": 3.22, "volume_Å3_per_atom": 12.33, "magnetic_order": "none", "dimensions_of_bonding": 3, "is_polar": false, "nearest_neighbours_Å": {"O–O": 1.51, "P–O": 1.54, "Ca–O": 2.32}, "neighbours": {"Ca1": "9 O (3 at 2.42, 3 at 2.56 and 3 at 2.57 Å)", "Ca2": "9 O (3 at 2.34, 3 at 2.36 and 3 at 3.07 Å)", "Ca3": "8 O (7 at 2.32 to 2.66 and 1 at 3.11 Å) [1 more O at 3.31 Å]", "P": "4 O (3 at 1.54 and 1 at 1.55 Å)", "O1": "1 O at 1.51 Å and 3 Ca at 2.45 Å", "O2": "1 P at 1.54 Å and 4 Ca (2 at 2.39 to 2.41 and 2 at 3.07 to 3.11 Å)", "O3, O4 and O5": "1 P at 1.54 to 1.55 Å and 3 Ca at 2.32 to 2.66 Å"}, "shortest_distances_of_other_pairs_Å": {"Ca–P": 3.06, "Ca–Ca": 3.39}, "lowest_mixture_of_other_formulas": [{"formula": "Ca3(PO4)2", "space_group": "R3", "share_of_atoms": 0.619, "formation_energy_eV_per_atom": -3.138, "structure_is_from": "the Materials Project"}, {"formula": "Ca5(O2)(PO4)3", "space_group": "P6_3/m", "share_of_atoms": 0.349, "formation_energy_eV_per_atom": -2.949, "structure_is_by_analogy": true}, {"formula": "CaO", "space_group": "Fm-3m", "share_of_atoms": 0.032, "formation_energy_eV_per_atom": -3.219, "structure_is_from": "the Materials Project"}], "energy_above_that_mixture_meV_per_atom": -17}, "notes_on_the_results": {"notes": ["DFT reaches this structure both by itself and after a learned potential has taken the relaxation's first steps. No distortion of lower symmetry was looked for, except any that an order of spins or orbitals brings, so the crystal may be unstable against one.", "Through its 9 O, Ca1 shares faces with 2 Ca, edges with 6 Ca and 3 P, and corners with 3 P. Through its 9 O, Ca2 shares faces with 2 Ca, edges with 6 Ca and 3 P, and corners with 3 Ca and 3 P. Through its 8 O, Ca3 shares edges with 8 Ca and 2 P, and corners with 3 Ca and 3 P. Through its 4 O, P shares edges with 4 Ca, and corners with 5 Ca.", "Another structure of this formula, one from the Materials Project in space group P6_3/m, lies 27 meV per atom above the crystal.", "Not all of this formula's structures in our list were calculated, and another may lie nearer to the crystal in energy than the one that is 27 meV per atom higher.", "The relaxed crystal is itself among the listed phases, one built by analogy with a form of Eu₅P₃O₁₃.", "No moments survive from a start with parallel spins.", "The band gap is indirect, from Γ to A. The least direct gap lies at A."]}, "run_times": {"relaxation_and_ground_state": ["The learned potential PET-MAD, first guess at the structure, which DFT may not use (42 atoms): 19 s on 4 vCPUs (AMD EPYC).", "r²SCAN single point, 3 runs (42 atoms): from 12 s (24 k-points, spin-polarised) to 14 s (96 k-points) on 16 vCPUs (AMD EPYC), summing to 39 s.", "r²SCAN relaxation, 2 runs (42 atoms): 9 s (12 k-points, 6 steps) and 13 s (24 k-points, 5 steps) on 16 vCPUs (AMD EPYC).", "r²SCAN single point with band energies, 2 runs (42 atoms, 24 k-points): 9 s (bands at 8 k-points) and 19 s (bands at 50 k-points) on 16 vCPUs (AMD EPYC).", "Together these used 25 vCPU-minutes."]}}